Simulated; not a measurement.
{"formula": "CdSiAs2", "space_group": "I-42d", "property": "relaxed structure and ground state", "method": {"name": "vdW-DF2", "program": "VASP 6.6.1", "in_general": "The crystal is relaxed with density functional theory in VASP, a plane-wave PAW code, using vdW-DF2, a nonlocal van der Waals functional, with spin. DFT starts from a learned potential's guess (PET-MAD or PET-OMat) where that lies near the starting structure, and from the starting structure too where the guess goes far. A few collinear magnetic orders are tried wherever a moment survives, and the relaxation keeps the starting symmetry unless such an order lowers it. All this is at 0 K, for perfectly ordered crystals, without zero-point energy, spin–orbit coupling or a Hubbard U. VASP gives the energies, forces and stresses, and our own optimiser moves the atoms and the cell, with the stress corrected for the finite cutoff."}, "structure": {"cell": {"a": 6.152, "c": 11.381}, "sites": [["Cd", "4a", 0, 0, 0], ["Si", "4b", 0, 0, 0.5], ["As", "8d", 0.2903, 0.25, 0.125]], "relaxed_in": "vdW-DF2", "starting_structure": "a calculated one from the Materials Project", "before_relaxation": {"space_group": "I-42d", "cell": {"a": 5.915, "c": 10.983}, "sites": [["Cd", "4a", 0, 0, 0], ["Si", "4b", 0, 0, 0.5], ["As", "8d", 0.2907, 0.25, 0.125]]}}, "values": {"volume_Å3_per_atom": 26.92, "density_g_per_cm3": 4.48, "formation_energy_eV_per_atom": -0.088, "band_gap_eV": 0.0, "magnetic_order": "none"}, "notes_on_the_results": {"notes": ["Relaxed CdSiAs₂: space group I-42d, 8 atoms in the primitive cell, 26.92 Å³ per atom, 4.48 g/cm³", "Neighbours: Cd has 4 As at 2.75 Å [CdAs₄ tetrahedron, angles 105 to 118°]. Si has 4 As at 2.46 Å [SiAs₄ tetrahedron]. As has 2 Si at 2.46 Å (117° apart) and 2 Cd at 2.75 Å.", "Formation energy: −0.088 eV per atom, from hcp Cd (space group P6_3/mmc), Si (space group Fd-3m) and grey As (space group R-3m).", "Magnetism: no moments survive from a start with parallel spins.", "Band gap (vdW-DF2): none, or under 0.05 eV, as the valence and conduction bands touch or nearly do. They are at most 0.02 eV apart, and the search goes no further. The density of states at the Fermi level, averaged over about 0.1 eV, is under 0.02 per eV per atom."]}, "run_times": {"this_calculation": ["VASP, vdW-DF2 single point, 3 runs (8 atoms): from 33 s (3×3×3 k-mesh, spin-polarised, light settings) to 52 s (128 k-points) on 16 vCPUs, summing to 2.1 min.", "The learned potential PET-OMat, finite-difference Hessian to precondition DFT's relaxation (8 atoms): 10 s on 4 vCPUs (AMD EPYC).", "VASP, vdW-DF2 relaxation (8 atoms, 75 k-points, 3 steps): 91 s on 16 vCPUs (AMD EPYC).", "VASP, vdW-DF2 single point with band energies (8 atoms, 5×5×5 k-mesh, bands at 300 k-points): 5.9 min on 16 vCPUs (Intel Xeon).", "Together these used 2.5 vCPU-hours."]}}